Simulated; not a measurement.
{"formula": "Ag2CrV2Te6", "space_group": "C2/m", "property": "band gap", "method": {"name": "HSE06, without phonons or spin–orbit coupling", "program": "dft", "known_error": "In our tests HSE06 left no gap in two magnets that are measured to have one of about 1 eV or more."}, "notes": ["The calculation keeps the crystal's symmetry, so it could miss a gap that needs orbitals or charges to order, or atoms to pair.", "The remaining notes are on the crystal's structure and ground state.", "r²SCAN+rVV10 can give a metal moments that are too large, or that the real one lacks, and can choose the wrong order."], "caution": "The crystal's structure or ground state is in some doubt; see the notes after the results.", "structure": {"cell": {"a": 6.785, "b": 11.493, "c": 7.483, "beta": 83.79}, "sites": [["Ag", "4g", 0, 0.1294, 0], ["Cr", "2c", 0, 0, 0.5], ["V", "4h", 0, 0.3494, 0.5], ["Te", "4i", 0.2971, 0, 0.7303], ["Te", "8j", 0.1898, 0.1723, 0.2954]], "relaxed_in": "r²SCAN+rVV10", "starting_structure": "a calculated one from the Alexandria database"}, "values": {"band_gap_eV": 0.0}, "ground_state": {"method": "r²SCAN+rVV10", "program": "dft", "energy_above_hull_meV_per_atom": 105, "band_gap_eV": 0.0, "band_gap_with_spin_orbit_eV": 0.0, "magnetic_order": "ferromagnetic", "kind_of_order_is_decided_in_this_method": false}, "notes_on_the_results": {"notes": ["Neither spin has a gap at the Fermi level in HSE06.", "The remaining notes are on the crystal's structure and ground state.", "The magnetic order is undecided, since the lowest states are too close to rank with confidence."]}, "run_times": {"this_property": ["HSE06 single point with band energies (11 atoms, 63 k-points, bands at 12 k-points, spin-polarised): 76 s on 16 vCPUs (AMD EPYC).", "HSE06 single point with band energies (11 atoms, 63 k-points, bands at 12 k-points, spin-polarised): 3.2 min on 32 vCPUs (Intel Xeon).", "PBEsol+U single point, 6 runs (11 atoms, 12 k-points, spin-polarised): 10 to 23 s each on 4 vCPUs (Intel Xeon), summing to 86 s.", "PBEsol+U search for the lowest filling of the orbitals (11 atoms, 12 k-points, spin-polarised, light settings): 6.8 min on 4 vCPUs (Intel Xeon).", "Together these used 2.6 vCPU-hours."]}}